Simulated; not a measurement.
{"material": "amorphous Hf₇₄Y₁₅Si₁₁ oxide", "nominal_atomic_percent": {"Hf": 25.3, "O": 65.81, "Si": 3.76, "Y": 5.13}, "how_its_cells_were_made": "The learned potential PET-MAD-S 1.6 cooled 6 melts of about 100 atoms (starting temperature 4300 to 4500 K) at 95 to 99 K/ps, with its pressure corrected to DFT's, to 45% of their starting temperature, and then to 300 K in a few ps. VASP, in r²SCAN+rVV10 without spin, then relaxed each glass's atoms and volume at 0 K. Springs kept the hot anions from pairing. So fast a quench leaves more disorder than a real glass has, and the composition may really crystallise or unmix.", "cells": 6, "density": {"method": "The volume that VASP's r²SCAN+rVV10 gave after the learned potential's quench.", "known_error": "It was 4% from the measured density (root mean square) in 45 oxide glasses and dense films.", "g_per_cm3": 8.08}, "thermal_conductivity": {"method": "Calculated by the harmonic theory of Allen and Feldman, in r²SCAN+rVV10 without spin, by our plane-wave PAW DFT code. That relaxed each cell's atoms again at its volume, to 0.003 eV/Å, and found its force constants by perturbation theory, at 500 eV and Γ. They were interpolated to 4×4×4 wavevectors, with the long-ranged forces of the Born charges. A mode's diffusivity sums its couplings to the others by the heat flux, and we gave that sum's delta function a Gaussian's standard deviation of 1.1 to 1.2 meV, which is four spacings of the lower half of the modes. The modes have Bose–Einstein statistics, and the structure is frozen at every temperature. Anharmonicity, the long free paths of sound waves, any electrons' heat and a film's interfaces are left out.", "known_error": "It usually reads low, and it failed its check on films. For about 55 bulk oxide glasses at room temperature, it gave a median 0.8 of the measured value, and 0.65 to 1.1 for eight in ten. About a quarter of those were measured as diffusivities, which we multiplied by our own heat capacities. For 19 oxide and nitride films the median was 0.8 too, but that range was 0.5 to 1.6, and it predicted the changes between one laboratory's films no better than assuming none. In–Zn and In–Ga–Zn oxides read 0.45 to 0.75, and no oxide of Hf or Zr could be checked. Other temperatures are nearly unchecked, and the cold values can be much lower still, as Si₃N₄'s was at 100 K.", "numerical_tests": "In tests on three to fourteen oxide cells each, other k-points, a higher cutoff or HSE06 moved the value at 300 K by under 2%. Twice the atoms moved Al₂O₃'s by 2%, and SiO₂'s by −1 ± 8%. VASP's force constants, with our own sum, agreed within 3% in two cells.", "cautions": ["Some of these results are doubtful; see the notes after them."], "at_300_k_w_per_m_k": 0.79, "its_standard_error_over_the_cells": 0.02, "by_cell_at_300_k_w_per_m_k": {"1": 0.816, "2": 0.769, "3": 0.782, "4": 0.735, "5": 0.771, "6": 0.865}, "thermal_diffusivity_at_300_k_mm2_per_s": 0.323, "by_temperature_w_per_m_k": {"100 K": 0.393, "150 K": 0.541, "200 K": 0.652, "250 K": 0.732, "300 K": 0.79, "400 K": 0.862, "500 K": 0.902, "600 K": 0.926}, "notes_on_the_results": {"cautions": ["In cells 3 and 5, some interpolated modes away from Γ are imaginary, and are left out."]}}, "minimum_thermal_conductivity": {"method": "Cahill and Pohl's formula, for comparison, with the speeds of sound from Voigt's averages of VASP's r²SCAN+rVV10 elastic constants. For those a learned potential proposed how the ions follow a strain.", "known_error": "For about 75 oxides and nitrides, the value at 300 K was a median 1.0 times the measured one, and 0.7 to 1.6 for eight in ten. Such cells' Young's moduli average about a fifth under the measured ones, so the speeds are probably a tenth low.", "longitudinal_and_transverse_speeds_km_per_s": [4.82, 2.54], "at_300_k_w_per_m_k": 0.92, "at_high_temperature_w_per_m_k": 1.0}, "thermodynamics": {"method": "Our harmonic sums over the same r²SCAN+rVV10 modes of our DFT code, at constant volume.", "known_error": "They weren't checked against measurements. They leave out anharmonicity, expansion, the glass transition and the configurational entropy.", "heat_capacity_j_per_g_k": {"100 K": 0.127, "150 K": 0.189, "200 K": 0.238, "250 K": 0.275, "300 K": 0.303, "400 K": 0.339, "500 K": 0.36, "600 K": 0.373}, "vibrational_entropy_at_300_k_j_per_k_and_mole_of_atoms": 19.8, "zero_point_energy_mev_per_atom": 70.6}, "vibrations": {"method": "Our sums over the same harmonic r²SCAN+rVV10 modes and Allen–Feldman diffusivities of our DFT code, with the cells pooled. A participation ratio is 1 where all atoms share a mode's energy equally.", "known_error": "They weren't checked against measurements. In four cells of various glasses, VASP's wavenumbers agreed within about 5 cm⁻¹ (root mean square). So small a cell describes the lowest band poorly, and overstates a localised mode's participation ratio.", "columns": ["per cent of the modes", "their mean diffusivity in mm²/s", "per cent of the conductivity at 300 K", "their mean participation ratio at Γ", "per cent of the infrared intensity at Γ, by the Born charges of every cell"], "by_wavenumber_per_cm": {"0 to 100": [9.7, 0.524, 21.0, 0.22, 1.0], "100 to 200": [18.6, 0.355, 26.4, 0.29, 5.1], "200 to 300": [15.3, 0.27, 15.3, 0.36, 16.1], "300 to 400": [13.4, 0.292, 12.9, 0.34, 23.7], "400 to 500": [13.2, 0.288, 10.9, 0.32, 20.7], "500 to 600": [11.7, 0.266, 7.5, 0.28, 13.2], "600 to 700": [7.1, 0.276, 3.9, 0.25, 7.0], "700 to 800": [5.4, 0.191, 1.6, 0.17, 4.0], "800 to 900": [3.0, 0.073, 0.3, 0.07, 3.0], "900 to 1000": [1.8, 0.085, 0.1, 0.05, 3.9], "1000 to 1100": [0.8, 0.066, 0.0, 0.04, 2.1], "1100 to 1200": [0.1, 0.068, 0.0, 0.03, 0.2]}}, "dielectric_response": {"method": "Perturbation theory in r²SCAN+rVV10 by our DFT code, on a shifted 2×2×2 mesh, with the ions' part from the harmonic modes at Γ. One soft mode can dominate that part in a cell, so these are medians over every cell.", "known_error": "These weren't themselves checked against measurements. In 356 oxide cells both constants were a median 2% above those of a method in VASP, whose static constant erred by about 25% against measured oxides. That one was 1.6 to 1.8 times too high for five of nine films with much La or Zr, and only 0.4 to 0.6 of the four highest measured constants, those of Nb₂O₅, SrTa₂O₆, LaLuO₃ and a bismuth borate.", "electronic_dielectric_constant": 4.05, "static_dielectric_constant": 18.4, "mean_born_charges_e": {"Hf": 4.86, "O": -2.38, "Si": 3.47, "Y": 3.95}}, "run_times": ["r²SCAN+rVV10 relaxation, perturbation theory with a field and Allen–Feldman sums in our DFT code, 6 runs (97 to 102 atoms): 707 to 801 s each on 16 vCPUs (AMD EPYC)."]}